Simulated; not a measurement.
{"formula": "RbLi(NH2)2", "space_group": "Pnma", "property": "Seebeck coefficient against doping and temperature", "of": {"carriers": "electrons"}, "method": {"name": "Boltzmann equation at a constant relaxation time, on r²SCAN's bands with spin–orbit coupling and without rVV10", "program": "The DFT code and BoltzTraP2 26.3.1", "known_error": "In our only tests with gaps over 1 eV in r²SCAN, on three oxides and TiCoSb, whose gaps reach 2.2 eV, it fell short of all 14 measured coefficients, typically by a third. Our checks add no k-points between the lines that a note describes, so a value can occasionally be off by several times what they show, above all where many bands cross near an edge, as in a supercell."}, "notes": ["Each mass is that of one parabolic band with as many electrons and the same conductivity or Seebeck coefficient.", "The values without an axis are for grains of all orientations side by side.", "While one sign of carrier conducts, the coefficient depends on how the relaxation time changes with energy, and not on its length. The second set of values has scattering in proportion to the density of states, which in doped crystals missed measurements by more, nearly always falling short, and sometimes had the wrong sign.", "The highest power factor is sought among the dopings of 10¹⁷ to 10²¹ per cm³ that give the coefficient the carriers' own sign, and leave the Fermi level within 0.5 eV of the gap.", "Doping only moves the Fermi level in the static crystal's bands, which is crude at 10²¹ per cm³. Phonon drag and polarons are left out, and whether the crystal can be so doped or so heated isn't calculated.", "The remaining notes are on the crystal's structure and ground state.", "The gap in r²SCAN+rVV10 is typically 20 to 30% too narrow, by our tests."], "caution": "Some of these results are doubtful; see the notes after them.", "values": {"net_doping_per_cm3": [1e+18, 1e+19, 1e+20, 1e+21], "seebeck_coefficient_microvolt_per_K": {"300 K": [-400, -210, -67, null], "600 K": [-491, -296, -123, null], "900 K": [-545, -348, -165, null]}, "seebeck_coefficient_with_scattering_by_density_of_states_microvolt_per_K": {"300 K": [-354, -168, -41, null], "600 K": [-442, -248, -84, null], "900 K": [-493, -297, -118, null]}, "seebeck_coefficient_by_axis_microvolt_per_K": {"a": {"300 K": [-400, -209, -66, null], "600 K": [-490, -294, -122, null], "900 K": [-543, -346, -163, null]}, "b": {"300 K": [-401, -210, -68, null], "600 K": [-492, -297, -124, null], "900 K": [-547, -351, -168, null]}, "c": {"300 K": [-400, -210, -67, null], "600 K": [-490, -295, -122, null], "900 K": [-544, -348, -165, null]}}, "conductivity_over_relaxation_time_1e18_per_ohm_m_s": {"300 K": [0.057, 0.57, 5.3, null], "600 K": [0.055, 0.54, 5.2, null], "900 K": [0.053, 0.52, 5.1, null]}, "conductivity_over_relaxation_time_by_axis_1e18_per_ohm_m_s": {"a": {"300 K": [0.054, 0.54, 5.0, null], "600 K": [0.052, 0.51, 4.9, null], "900 K": [0.049, 0.49, 4.7, null]}, "b": {"300 K": [0.06, 0.6, 5.7, null], "600 K": [0.058, 0.58, 5.6, null], "900 K": [0.056, 0.56, 5.5, null]}, "c": {"300 K": [0.057, 0.56, 5.3, null], "600 K": [0.054, 0.54, 5.1, null], "900 K": [0.052, 0.52, 5.0, null]}}, "fermi_level_above_the_conduction_band_bottom_eV": {"300 K": [-0.05, 0.02, 0.15, null], "600 K": [-0.17, -0.04, 0.14, null], "900 K": [-0.3, -0.11, 0.11, null]}, "conductivity_mass_in_electron_masses": {"300 K": [0.5, 0.5, 0.53, null], "600 K": [0.51, 0.52, 0.54, null], "900 K": [0.54, 0.54, 0.56, null]}, "seebeck_mass_in_electron_masses": {"300 K": [0.48, 0.48, 0.49, null], "600 K": [0.49, 0.49, 0.5, null], "900 K": [0.5, 0.5, 0.51, null]}, "highest_power_factor_over_relaxation_time_1e10_W_per_m_K2_s": {"300 K": 2.9, "600 K": 7.9, "900 K": 14}, "doping_at_that_power_factor_per_cm3": {"300 K": 3e+19, "600 K": 8e+19, "900 K": 2e+20}, "seebeck_coefficient_at_that_power_factor_microvolt_per_K": {"300 K": -135, "600 K": -135, "900 K": -137}, "gap_of_these_bands_eV": 3.24}, "structure": {"cell": {"a": 7.62, "b": 3.788, "c": 11.358}, "sites": [["Rb", "4c", 0.1282, 0.25, 0.2412], ["Li", "4c", 0.3837, 0.25, 0.5004], ["N", "4c", 0.1158, 0.25, 0.9092], ["N", "4c", 0.1564, 0.25, 0.6087], ["H", "4c", 0.1247, 0.25, 0.8193], ["H", "4c", 0.2442, 0.25, 0.9354], ["H", "8d", 0.092, 0.0418, 0.5707]], "relaxed_in": "r²SCAN+rVV10", "starting_structure": "a calculated one from the Materials Project"}, "ground_state": {"method": "r²SCAN+rVV10", "program": "dft", "energy_above_hull_meV_per_atom": 0, "magnetic_order": "none"}, "notes_on_the_results": {"notes": ["The bands have a gap of 3.24 eV, against a gap of 3.24 eV without spin–orbit coupling.", "Within 0.3 eV of their bottom, the conduction bands have minima at Γ (one valley).", "The sums count the calculated bands' states within 1.2 eV of the band edges, with BoltzTraP2's limit on the Fermi function's argument (fd._FD_XMAX) set to 60. For the second set, our script finds the mean squared velocity at each energy in bins of 0.005 meV, on up to eight randomly shifted k-meshes.", "BoltzTraP2 interpolated the bands from 468 k-points that symmetry leaves distinct, and misses further points near the edges by about 1 meV. The crystal's lattice planes lie up to 11.4 Å apart, so each k-point near a band edge was put on a line of 16 across the zone, at right angles to those planes. As a check, the sums were repeated with lines of half as many, and with a Fourier series that is smoother from one line to the next, each time with other random shifts. That changes the given tables of Seebeck coefficients and conductivities by 2% or less, with a coefficient's size taken as at least 86 μV/K and at most 500.", "A null Seebeck coefficient at one doping is where the Fermi level would lie over 0.5 eV beyond the gap, which wasn't calculated."]}, "run_times": {"this_property": ["r²SCAN single point (32 atoms, 24 k-points): 9 s on 4 vCPUs (AMD EPYC).", "r²SCAN single point (32 atoms, 120 k-points): 9 s on 16 vCPUs (AMD EPYC).", "r²SCAN single point with band energies (32 atoms, 24 k-points, bands at 70 k-points): 9 s on 16 vCPUs (AMD EPYC).", "r²SCAN single point with band energies, 2 runs (32 atoms, 24 k-points): 11 s (bands at 6 k-points) and 13 s (bands at 9 k-points) on 4 vCPUs (AMD EPYC).", "r²SCAN+SOC single point with band energies, 3 runs (32 atoms, 24 k-points): from 17 s (bands at 27 k-points) to 28 s (bands at 69 k-points) on 16 vCPUs (AMD EPYC), summing to 68 s.", "r²SCAN+SOC single point with band energies, 2 runs (32 atoms, 24 k-points, bands at 185 k-points): 66 to 90 s each on 16 vCPUs (Intel Xeon).", "BoltzTraP2, band interpolation and Boltzmann transport, 3 runs (32 atoms, 10 bands): from 16 s (252 irreducible k-points) to 20 s (468 irreducible k-points) on 4 vCPUs (AMD EPYC), summing to 54 s.", "BoltzTraP2, band interpolation and search for valleys (32 atoms, 10 bands, 104 irreducible k-points): 2 s on 4 vCPUs (AMD EPYC).", "Together these used 70 vCPU-minutes."]}}